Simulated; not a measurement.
{"material": "amorphous SiO₂", "defect": "Cl in place of O", "method": "These results are calculated by density functional theory, in the hybrid HSE06 unless a key names another functional. The film is modelled by 6 periodic cells, with no surface, which were chosen from 12 for a low energy, a wide gap and few dangling bonds. First the learned potential PET-MAD-S 1.6 quenched them from the melt at about 80 K/ps, with springs to keep hot anions from pairing. r²SCAN then aged each by keeping whichever of over 100 local disturbances lowered it, and r²SCAN+rVV10 relaxed it to zero stress. Plain r²SCAN then relaxed its atoms once more. Each site is a random O atom of a cell. The film only relaxes about the defect, and isn't melted or annealed with it, so an impurity that was there during growth may be bonded otherwise. Our plane-wave PAW DFT code relaxed each charge at fixed volume and spin, first in r²SCAN (500 eV) from distorted starts and from the neighbouring charges' structures, and then in HSE06 (450 eV) from the best of those, at the k-point (¼, ¼, ¼), with Γ too for the band edges. Spin–orbit coupling and zero-point motion are left out. Charged cells have Kumagai and Oba's correction, and vertical levels that of Gake et al., both in our own code, with the film's dielectric constants from perturbation theory in r²SCAN, at Γ in one to three of its cells.", "known_error": "In our tests, mostly on vacancies, H and main-group guests in oxides and nitrides, a site's thermodynamic level in HSE06 moved by 0.05 eV in VASP at the same structures (root mean square), by 0.2 in a cell four times as large, and by 0.2 with 60% more starts, which moved a mean of six sites by 0.1. Most hardly moved, and a few by 1 eV or more. Those starts moved HSE06's vertical levels by 0.4 eV, and formation energies in both HSE06 and r²SCAN by 0.2, apart from two sites in Si₃N₄. Where we compared them, HSE06's gaps of such cells lay from about 1.5 eV under measured ones (SiO₂ and AlN) to about 1 over (Nb₂O₅), so whether a level near an edge is in a real film's gap isn't settled.", "check_against_measurements": "In HSE06, eleven vertical levels in amorphous oxides were 0.9 eV from measured absorption, photoemission and detrapping energies (root mean square), which misses our bar of 0.6, though an absorption also has the attraction that these leave out. The error in a change was 1.2 eV, against 2.1 for predicting none. HSE06's thermodynamic levels in two silicate glasses failed against redox potentials in melts: under 80% of pairs were in order, and changes were worse than predicting none. A melt compensates each charge and these cells don't, and the errors follow the defect's charge, by about 1 eV for each unit.", "warnings": ["Some of these results are doubtful; see the notes after them."], "definitions": "A level is the Fermi level at which two relaxed charges are equal in energy, whatever barrier lies between them. A vertical level keeps the atoms of its first charge, and has no attraction between electron and hole. Each method's edges are its own highest filled and lowest empty levels of the same cell with nothing added. They can be tail states, and they and the film's own traps can lie on the miscoordinated atoms that a fast quench leaves. U is the level at which a charge gains an electron less that at which it loses one. It is given only at sites where every carrier is on or beside the defect, so its mean needn't be the difference of the mean levels. A carrier counts as spread if under about half of it lies in a sphere of 15 atoms' volume. So small a cell can't hold a shallow, hydrogen-like state. A state with no unpaired electron is spin-restricted. Each method has its own state of each charge, which is the lowest that it found, except that one with a spread carrier has to be 0.7 eV lower to count, and one with a carrier trapped elsewhere 0.5 eV. Charges that weren't tried can be lower, as the film itself can trap further carriers. A bond is any contact within 0.45 Å of the covalent radii's sum that no third atom bridges at over 80°. Formation energies have the Fermi level at the method's own valence edge, and exchange atoms with Cl₂ molecules and O₂ molecules. They leave out what the glass itself gained, where undoing the defect shows a gain. An atom's spin or share is that in its Voronoi cell.", "charges_tried": ["+1", "0", "−1"], "site": "2 of 6", "place_angstrom": [0.8, 9.96, 0.5], "bonds_of_the_O_that_was_there_in_r2scan": "Si at 1.61, Si at 1.62 Å", "the_host_cells_atoms_by_number_of_bonds_in_r2scan": {"O": {"2": 72}, "Si": {"4": 36}}, "structure_before_relaxing_made_from_the_r2scan_host": {"lattice_angstrom": [[11.727, 0.015, -0.007], [0.015, 11.403, 0.171], [-0.007, 0.171, 11.573]], "positions_angstrom": {"O1": [3.82, 2.45, 1.67], "O2": [4.86, 1.62, 11.24], "O3": [5.85, 9.45, 1.54], "O4": [7.17, 10.68, 3.38], "O5": [0.85, 3.22, 7.81], "O6": [8.36, 8.76, 2.03], "O7": [6.43, 3.31, 5.99], "O8": [9.11, 4.17, 11.43], "O9": [11.18, 3.27, 10.03], "O10": [3.22, 9.47, 1.35], "O11": [8.32, 3.77, 4.19], "O12": [1.16, 5.36, 11.24], "O13": [7.91, 1.78, 7.53], "O14": [8.79, 6.46, 0.84], "O15": [11.63, 5.28, 2.88], "O16": [5.78, 6.83, 11.23], "O17": [3.09, 5.37, 9.44], "O18": [7.32, 2.04, 10.7], "O19": [3.64, 5.29, 0.4], "O20": [8.17, 5.28, 6.36], "O21": [9.35, 11.15, 6.89], "O22": [2.46, 0.52, 0.26], "O23": [4.16, 6.84, 4.23], "O24": [1.59, 3.27, 2.78], "O25": [9.71, 1.6, 11.51], "O26": [4.35, 0.02, 2.32], "O27": [10.11, 4.2, 7.78], "O28": [1.82, 3.36, 5.32], "O29": [9.74, 2.1, 5.67], "O30": [3.39, 2.97, 7.4], "O31": [10.5, 1.63, 8.13], "O32": [2.71, 7.66, 7.98], "O33": [7.91, 6.12, 9.99], "O34": [2.26, 5.29, 6.94], "O35": [10.15, 9.5, 11.03], "O36": [11.37, 3.28, 1.02], "O37": [10.45, 6.17, 10.46], "O38": [9.48, 6.71, 3.33], "O39": [6.07, 1.78, 3.05], "O40": [0.41, 8.67, 6.94], "O41": [2.91, 10.07, 10.35], "O42": [8.49, 11.21, 10.05], "O43": [2.39, 10.21, 7.74], "O44": [5.48, 5.63, 2.1], "O45": [10.49, 5.0, 5.21], "O46": [3.56, 0.79, 8.89], "O47": [9.61, 8.83, 5.98], "O48": [8.69, 1.38, 3.32], "O49": [3.83, 4.37, 3.79], "O50": [10.86, 8.05, 1.54], "O51": [5.88, 4.16, 11.47], "O52": [2.65, 8.63, 5.55], "O53": [0.72, 6.24, 8.84], "O54": [0.58, 7.9, 10.9], "O55": [4.88, 9.89, 8.46], "O56": [7.2, 9.56, 7.13], "O57": [11.51, 7.32, 4.8], "O58": [6.25, 5.4, 4.52], "O59": [7.83, 11.16, 0.94], "O60": [7.63, 8.71, 10.56], "O61": [7.03, 0.81, 5.27], "O62": [10.34, 6.71, 7.13], "O63": [10.8, 2.86, 3.47], "O64": [5.33, 1.24, 7.14], "O65": [3.54, 1.84, 4.09], "O66": [5.32, 2.93, 9.14], "O67": [4.46, 9.29, 3.81], "O68": [5.12, 8.33, 6.26], "O69": [9.31, 9.15, 8.58], "O70": [6.15, 7.63, 8.66], "O71": [2.7, 3.19, 10.94], "Si72": [8.33, 0.85, 11.11], "Si73": [0.28, 6.41, 10.38], "Si74": [0.06, 3.68, 2.53], "Si75": [5.88, 2.74, 10.65], "Si76": [4.47, 9.85, 2.3], "Si77": [10.8, 6.07, 4.03], "Si78": [5.82, 8.86, 7.63], "Si79": [11.47, 8.79, 0.22], "Si80": [9.37, 1.3, 7.03], "Si81": [6.67, 1.8, 6.49], "Si82": [3.46, 10.57, 8.91], "Si83": [10.33, 3.1, 11.4], "Si84": [8.88, 9.63, 10.06], "Si85": [6.84, 7.34, 10.1], "Si86": [11.11, 3.1, 8.43], "Si87": [3.4, 1.83, 0.23], "Si88": [8.82, 9.66, 7.13], "Si89": [2.02, 8.8, 7.04], "Si90": [7.33, 9.98, 1.93], "Si91": [4.92, 5.55, 3.63], "Si92": [2.36, 10.31, 0.25], "Si93": [4.12, 8.26, 4.99], "Si94": [10.93, 7.91, 6.2], "Si95": [4.49, 1.52, 2.82], "Si96": [7.23, 0.81, 3.68], "Si97": [7.3, 4.45, 5.26], "Si98": [9.41, 2.56, 4.17], "Si99": [9.04, 5.75, 11.09], "Si100": [2.69, 3.24, 3.97], "Si101": [2.24, 6.15, 8.3], "Si102": [2.64, 4.81, 10.9], "Si103": [4.38, 2.0, 8.19], "Si104": [9.36, 7.51, 1.93], "Si105": [5.25, 5.38, 0.51], "Si106": [9.77, 5.28, 6.65], "Si107": [2.07, 3.68, 6.87], "Cl108": [0.8, 9.96, 0.5]}}, "gap_in_hse06_ev": 7.51, "gap_in_r2scan_ev": 6.36, "levels": [{"charges": "+1/0", "above_valence_edge_in_hse06_ev": 4.83, "below_conduction_edge_in_hse06_ev": 2.69, "above_valence_edge_in_r2scan_ev": 3.87, "notes_on_hse06": ["Here a carrier lies mainly on the film's atoms beyond the defect's first neighbours at charge 0, in a trap that the film has anyway or that the defect made."]}, {"charges": "0/−1", "above_valence_edge_in_hse06_ev": 4.75, "below_conduction_edge_in_hse06_ev": 2.76, "above_valence_edge_in_r2scan_ev": 3.94, "notes_on_hse06": ["Here a carrier lies mainly on the film's atoms beyond the defect's first neighbours at charge 0, in a trap that the film has anyway or that the defect made."]}, {"charges": "+1/−1", "above_valence_edge_in_hse06_ev": 4.79, "below_conduction_edge_in_hse06_ev": 2.72, "above_valence_edge_in_r2scan_ev": 3.91}], "states_in_hse06": [{"charge": "+1", "unpaired_electrons": 0, "lowest_of_the_charges_tried_at_fermi_levels": "below 4.79 eV", "formation_energy_in_hse06_ev": -0.07, "formation_energy_in_r2scan_ev": 0.78, "correction_included_in_hse06_ev": 0.36, "bonds_of_the_added_Cl": "Si at 2.03 Å", "other_minima": [{"uncorrected_energy_over_this_in_hse06_ev": 0.24, "unpaired_electrons": 0}], "unpaired_electrons_tried_in_either_method": [0], "starts": {"HSE06": 2, "r²SCAN": 8}, "largest_force_ev_per_angstrom": 0.033, "relaxed_positions_of_atoms_that_moved_over_0.15_angstrom": {"O1": [3.7, 2.25, 1.66], "O9": [11.15, 3.71, 10.0], "O10": [3.31, 9.31, 1.35], "O12": [1.21, 5.17, 11.3], "O22": [2.5, 0.29, 0.15], "O23": [4.07, 6.71, 4.26], "O25": [9.75, 1.66, 11.28], "O26": [4.27, -0.11, 2.44], "O27": [10.05, 4.33, 7.76], "O31": [10.37, 1.78, 8.28], "O32": [2.51, 7.58, 8.1], "O37": [10.53, 6.2, 10.73], "O41": [3.21, 9.87, 10.31], "O53": [0.61, 5.88, 8.86], "O54": [1.01, 9.61, 11.71], "O55": [4.98, 9.88, 8.32], "O67": [4.57, 9.1, 3.79], "O68": [5.22, 8.17, 6.23], "O71": [2.73, 3.05, 10.92], "Si73": [0.05, 5.35, 10.24], "Si79": [11.24, 9.36, 0.71], "Si82": [3.59, 10.49, 8.87], "Si86": [11.03, 3.23, 8.33], "Si87": [3.39, 1.64, 0.19], "Si92": [2.51, 10.06, 0.15], "Si102": [2.71, 4.67, 10.92], "Cl108": [-0.66, 10.88, 2.03]}}, {"charge": "0", "unpaired_electrons": 1, "carriers": "some trapped elsewhere in the film", "formation_energy_in_hse06_ev": 4.75, "formation_energy_in_r2scan_ev": 4.66, "bonds_of_the_added_Cl": "Si at 2.02 Å", "atoms_with_most_spin": [{"atom": "Si92", "spin": 0.66, "from_the_added_atom_angstrom": 3.1, "bonds": "O at 1.64, O at 1.64, O at 1.65 Å"}], "other_minima": [{"uncorrected_energy_over_this_in_hse06_ev": 2.58, "unpaired_electrons": 1, "carriers": "on or beside the defect"}], "unpaired_electrons_tried_in_either_method": [1], "starts": {"HSE06": 2, "r²SCAN": 17}, "largest_force_ev_per_angstrom": 0.018, "relaxed_positions_of_atoms_that_moved_over_0.15_angstrom": {"O1": [3.39, 2.18, 1.75], "O2": [4.79, 1.74, 11.37], "O3": [5.67, 9.91, 1.38], "O5": [0.65, 2.88, 7.61], "O6": [7.78, 8.52, 2.13], "O7": [6.49, 3.44, 5.94], "O10": [3.14, 9.41, 1.21], "O11": [8.31, 3.92, 4.12], "O12": [1.17, 5.48, 11.46], "O13": [7.65, 1.7, 7.52], "O14": [8.47, 6.25, 0.98], "O15": [11.28, 5.25, 2.77], "O17": [2.98, 5.54, 9.58], "O18": [7.28, 1.96, 10.89], "O22": [2.46, 0.43, -0.03], "O23": [4.0, 6.65, 4.31], "O24": [1.46, 3.47, 3.03], "O26": [3.82, -0.2, 2.74], "O28": [2.06, 3.75, 5.51], "O29": [9.48, 2.17, 5.68], "O30": [3.2, 3.23, 7.85], "O31": [10.18, 1.66, 8.18], "O32": [2.76, 7.61, 7.8], "O34": [1.57, 5.31, 7.44], "O37": [10.48, 6.4, 10.86], "O38": [9.12, 6.58, 3.53], "O39": [5.73, 1.57, 2.96], "O40": [0.53, 8.66, 6.75], "O41": [3.33, 9.94, 10.2], "O48": [8.4, 1.5, 3.3], "O49": [3.96, 4.25, 3.64], "O50": [10.29, 7.99, 1.8], "O52": [2.79, 8.75, 5.44], "O53": [0.8, 6.97, 9.36], "O54": [0.55, 8.07, 11.74], "O55": [5.01, 9.95, 8.16], "O56": [7.3, 9.41, 7.01], "O57": [11.38, 7.29, 4.65], "O59": [8.02, 11.03, 1.03], "O61": [6.77, 0.86, 5.24], "O63": [10.67, 2.77, 3.45], "O64": [5.03, 1.6, 6.95], "O65": [3.31, 1.88, 4.23], "O67": [4.62, 8.9, 3.54], "O68": [5.23, 8.2, 6.13], "Si73": [0.31, 6.72, 10.87], "Si76": [4.3, 9.82, 2.25], "Si77": [10.59, 6.02, 4.01], "Si78": [5.91, 8.77, 7.48], "Si79": [11.09, 8.86, 0.72], "Si80": [9.14, 1.31, 7.01], "Si81": [6.49, 1.92, 6.42], "Si82": [3.64, 10.57, 8.74], "Si89": [2.12, 8.82, 6.9], "Si90": [7.18, 10.01, 1.96], "Si92": [2.46, 10.2, -0.06], "Si93": [4.18, 8.14, 4.88], "Si95": [4.12, 1.35, 2.94], "Si96": [6.99, 0.81, 3.66], "Si97": [7.35, 4.6, 5.23], "Si98": [9.24, 2.59, 4.14], "Si100": [2.68, 3.37, 4.09], "Si101": [2.05, 6.37, 8.54], "Si103": [4.29, 2.14, 8.26], "Si104": [8.86, 7.33, 2.12], "Si107": [1.89, 3.77, 7.09], "Cl108": [0.01, 10.47, 1.76]}}, {"charge": "−1", "unpaired_electrons": 0, "carriers": "on or beside the defect", "lowest_of_the_charges_tried_at_fermi_levels": "above 4.79 eV", "formation_energy_in_hse06_ev": 9.5, "formation_energy_in_r2scan_ev": 8.6, "correction_included_in_hse06_ev": 0.31, "bonds_of_the_added_Cl": "Si at 2.19 Å", "shortest_new_or_shortened_unbridged_contacts_between_the_films_cations": ["Si73–Si79 at 2.40 Å"], "unpaired_electrons_tried_in_either_method": [0, 2], "starts": {"HSE06": 1, "r²SCAN": 14}, "largest_force_ev_per_angstrom": 0.042, "relaxed_positions_of_atoms_that_moved_over_0.15_angstrom": {"O1": [3.43, 2.15, 1.76], "O2": [4.73, 1.75, 11.31], "O3": [5.76, 9.77, 1.42], "O5": [0.63, 2.9, 7.61], "O6": [8.06, 8.61, 2.07], "O7": [6.52, 3.44, 5.9], "O11": [8.34, 3.93, 4.09], "O12": [1.14, 5.61, 11.53], "O13": [7.63, 1.69, 7.52], "O14": [8.53, 6.29, 0.92], "O15": [11.41, 5.23, 2.82], "O17": [2.92, 5.51, 9.61], "O18": [7.25, 1.95, 10.84], "O22": [2.41, 0.41, 0.0], "O23": [4.01, 6.63, 4.36], "O24": [1.49, 3.39, 3.03], "O26": [3.96, -0.21, 2.74], "O28": [2.07, 3.74, 5.51], "O29": [9.47, 2.19, 5.7], "O30": [3.17, 3.25, 7.85], "O31": [10.16, 1.69, 8.2], "O32": [2.77, 7.58, 7.82], "O34": [1.54, 5.33, 7.46], "O37": [10.47, 6.26, 10.67], "O38": [9.26, 6.63, 3.44], "O39": [5.79, 1.6, 2.95], "O40": [0.54, 8.68, 6.79], "O41": [3.38, 10.01, 10.25], "O48": [8.44, 1.49, 3.33], "O49": [3.97, 4.24, 3.65], "O50": [10.58, 7.81, 1.58], "O52": [2.8, 8.74, 5.48], "O53": [0.82, 7.05, 9.41], "O54": [1.01, 9.74, 11.28], "O55": [5.04, 9.97, 8.18], "O56": [7.32, 9.41, 7.02], "O59": [7.97, 11.13, 1.04], "O61": [6.76, 0.84, 5.24], "O64": [5.02, 1.64, 6.92], "O65": [3.37, 1.86, 4.24], "O67": [4.62, 8.87, 3.56], "O68": [5.24, 8.21, 6.15], "O71": [2.51, 3.27, 11.07], "Si73": [0.23, 6.88, 10.94], "Si78": [5.92, 8.78, 7.5], "Si79": [11.46, 8.79, 0.47], "Si80": [9.13, 1.33, 7.03], "Si81": [6.49, 1.92, 6.4], "Si82": [3.66, 10.59, 8.78], "Si87": [3.2, 1.8, 0.2], "Si92": [2.46, 10.18, -0.03], "Si93": [4.19, 8.13, 4.91], "Si95": [4.18, 1.34, 2.93], "Si96": [7.02, 0.8, 3.66], "Si97": [7.37, 4.61, 5.2], "Si100": [2.7, 3.34, 4.1], "Si101": [2.01, 6.38, 8.59], "Si102": [2.52, 4.92, 11.07], "Si103": [4.28, 2.17, 8.24], "Si104": [9.11, 7.38, 1.99], "Si107": [1.87, 3.79, 7.1], "Cl108": [-0.12, 10.24, 2.09]}}], "notes_on_the_results": {"warnings": ["HSE06 often shares a hole between two O in silica, as at five of our six sites of Al there, where spin resonance finds it on one."]}}